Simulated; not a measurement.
{"formula": "CaSiO3", "space_group": "C2/c", "property": "point defect", "of": {"defect": "P on Si's site", "site": ["Si", "4e", 0, 0.8407, 0.25]}, "method": {"name": "r²SCAN supercell at one k-point, searched from several starting structures in PBEsol, corrected for its size, and set against HSE06's band edges", "program": "VASP 6.6.1, with our DFT code for the band edges and the permittivity, and pydefect 0.10.1 for the correction", "known_error": "Twenty donors' levels were 0.15 eV from measured ones on average, but the seven deeper than 0.1 eV were 0.4 off and the worst 1.4; formation energies were 0.5 eV off for Schottky and Frenkel pairs, nearly all in halides, and a like calculation of neutral oxygen vacancies was 0.8 eV off."}, "notes": ["The remaining notes are on the crystal's structure and ground state.", "A real form can lie above another if it is made at high pressure or temperature. DFT can also misrank two forms, as r²SCAN puts rutile above anatase, and hcp Co above bcc.", "The gap in r²SCAN is typically 20 to 30% too narrow, by our tests."], "caution": "Some of these results are doubtful; see the notes after them.", "structure": {"cell": {"a": 11.806, "b": 6.846, "c": 10.513, "beta": 111.26}, "sites": [["Ca", "4c", 0.25, 0.25, 0], ["Ca", "8f", 0.0869, 0.2407, 0.499], ["Si", "4e", 0, 0.8407, 0.25], ["Si", "8f", 0.1281, 0.4528, 0.2447], ["O", "4e", 0, 0.3581, 0.25], ["O", "8f", 0.0499, 0.0558, 0.8948], ["O", "8f", 0.1116, 0.3061, 0.7477], ["O", "8f", 0.1277, 0.4043, 0.096], ["O", "8f", 0.2293, 0.3989, 0.3876]], "relaxed_in": "r²SCAN", "starting_structure": "a measured one from the Crystallography Open Database"}, "values": {"host_band_gap_eV": 6.54, "stable_charges": [1, -1], "transition_levels": [{"charges": "+1/-1", "above_valence_band_eV": 4.78, "below_conduction_band_eV": 1.76}], "formation_energy_with_fermi_level_at_valence_band_top_eV": {"+1": -3.18, "-1": 6.39}, "formation_energy_with_fermi_level_in_mid_gap_eV": 0.09, "growth_for_these_energies": {"favours_the_defect": "most", "chemical_potentials_from_elements_at_0_K_eV": {"P": 0.0, "Si": -1.41}, "in_equilibrium_with": ["elemental P", "solid SiO₂ from the Materials Project", "solid Ca₅SiO₄(PO₄)₂ from the Materials Project"]}}, "ground_state": {"method": "r²SCAN", "program": "our DFT code", "energy_above_hull_meV_per_atom": 17, "magnetic_order": "none"}, "notes_on_the_results": {"notes": ["Charges from +1 to −1 were calculated, in a supercell of 90 atoms whose images lie 10.5 Å apart. There, at one mean-value k-point, away from Γ, VASP relaxed 13 defect structures with PBEsol, and then, with r²SCAN, the best at each charge that the defect held. A relaxation stops, often at its first step in the second functional, once it is predicted to gain under 4 meV more in the first or 8 meV in the second, and that gain is counted. One that runs out of steps may have up to 50 meV left. The size correction (after Kumagai and Oba) uses a static permittivity of 7.6 to 10.4 by axis. Of two sites it is on the one that is lowest at a charge of +1, by 0.08 eV in PBEsol. Its other charges were started only there, and on another site its levels may differ.", "Aligned by the mean electrostatic potential, HSE06's valence-band top lies 0.79 eV below r²SCAN's, and its conduction-band bottom 0.30 eV above r²SCAN's, whose gap is 5.45 eV with the supercell's settings. Unless it is said below, a deep level stays put while those edges move, so its depth changes by that edge's shift.", "The level (+1/−1) takes more than one electron at once (negative U), and there the charge 0 lies 0.35 eV higher with its electron self-trapped (and its self-interaction taken out).", "At a charge of +1, it has 4 O at 1.50 to 1.58 Å, where Si had 4 O at 1.59 to 1.66 Å. At a charge of −1, it has 3 O at 1.57 to 1.70 Å, where Si had 4 O at 1.59 to 1.66 Å (of which 1 O is now 3.22 Å away), and lies 1.1 Å off the site.", "The following capture's numbers are only for information, and aren't settled, since one of its two states is never stable. At a charge of 0 the defect can capture a hole from the valence-band top, which frees 5.13 eV. The atoms then move, by 3.2 amu^½ Å in mass-weighted distance, and give 3.32 eV to phonons, so the emission peaks at 1.81 eV. Of that relaxation, 0.49 eV is the correction for the cell's size, mostly for the ions' polarisation beyond it. The motion and its forces are only those within the cell. By the forces that set off that motion, the phonons' mean energy is 65 meV, and so the Huang–Rhys factor is 51. That makes the band 1.09 eV wide at half its height in the cold, and 1.19 eV at 300 K. The two states' parabolas cross 0.25 eV up, which is the classical barrier to capture without light. Any error in HSE06's gap passes into these energies. This capture is at the level (+1/0), 5.13 eV above the valence-band top and 1.41 eV below the conduction-band bottom. That isn't among the levels above, since the state at a charge of 0 misses being stable by 0.35 eV where it comes nearest. In that state the electron traps itself. 30% of its orbital is on one P, with 57% in all on two O nearby. The P's 4 bonds to O, of 1.50 to 1.58 Å, lengthen by between 0.08 and 0.12 Å. The P moves 0.28 Å relative to those neighbours.", "With the Fermi level at the valence-band top, the formation energy is 1.95 eV at a charge of 0. By these runs that charge is never stable.", "O₂ is taken as no richer than at 1000 K and 1 bar, and all else is at 0 K. With the Fermi level less than 3.18 eV above the valence-band top, or less than 0.15 eV below the conduction-band bottom, its energy is below zero, so it would form until it had pushed the Fermi level back.", "Only the nearest neighbours are listed, so longer bonds may be left out. HSE06 often makes so wide a gap too narrow, by a few tenths of an eV or, in the widest, by over 2 eV, so levels may lie further from one edge or both than is given, and one just inside the true gap may be missed. The edges' error also passes into the formation energies of charged states, and of those with a shallow or localised carrier.", "The remaining notes are on the crystal's structure and ground state.", "The crystal lies 17 meV per atom above another structure of this formula, a measured one (COD 9005777) in space group P-1."]}, "run_times": {"this_property": ["Our DFT code, r²SCAN single point (30 atoms, 24 k-points): 11 s on 4 vCPUs (AMD EPYC).", "Our DFT code, HSE06 single point with band energies (30 atoms, 15 k-points, bands at 1 k-point): 64 s on 16 vCPUs (AMD EPYC).", "Our DFT code, r²SCAN single point with band energies (30 atoms, 63 k-points, bands at 4 k-points): 11 s on 16 vCPUs (AMD EPYC).", "Our DFT code, r²SCAN DFPT Γ-point phonons, permittivity and Born charges with their ground state (30 atoms, 24 k-points, further k-points of its own for the field's response): 6 s on one H100 GPU.", "pydefect, finite-size charge corrections, 15 runs: 2 to 3 s each on 4 vCPUs (AMD EPYC), summing to 36 s.", "Its runs, timed or not, include those on the perfect crystal, and any on an element, but not those behind its hull of competing phases."]}}